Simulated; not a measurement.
{"step": "Rh(acac)(cod)* + O* → Rh(cod)* + CH3C(O)2CHC(CH3)O*", "abbreviations": {"acac": "acetylacetonate, C5H7O2", "cod": "1,5-cyclooctadiene, C8H12"}, "face": "Rh(100)", "about": "Part of a network of reactions for the thermal atomic layer deposition of Rh on itself. The slab was cut from the crystal at rev-vdW-DF2's lattice (a = 3.811 Å), and is 7.6 Å thick, with its lowest 60% of atoms held. In rev-vdW-DF2 its surface energy is 14% above that of the lowest face that was tried, (111). In rev-vdW-DF2's tests of this slab with Cl, CO and an adatom, a finer k-mesh than the energies' moved an energy of adsorption by up to 0.01 eV (0.6%), a wider cell (where the site was the same) by 0.007 eV (0.4%), and more held layers by 0.02 eV (1.1%), where the percentages are of those energies' mean size.", "method": "Plane-wave PAW DFT in our DFT code. rev-vdW-DF2 made the structures and vibrations, from starts that learned potentials proposed, and r²SCAN+rVV10, optB88-vdW and RPBE are single points on those structures. optB88-vdW is close kin to rev-vdW-DF2, so their agreement shows little, and RPBE has no dispersion, so it binds large fragments too weakly. A star marks what is adsorbed. Each fragment is alone in its cell on a clean face, where a film that grows is crowded and rough. Energies are electronic, with no zero-point energy unless they say so. The slab is Rh125, with its lowest 75 atoms held, in a cell of 1.82 nm² by 27.5 Å, with a dipole correction. Its k-mesh is 2×2 shifted for structures and 3×3 shifted for energies, which are extrapolated from a Gaussian smearing of 0.2 eV. Each energy had a search for lower electronic states. rev-vdW-DF2's also tested for a magnet, and the other methods have spin only where it found one. Wavenumbers are with the slab held still, so by the reduced mass the stretch of a bond to one of its atoms is too low, by up to about half where that atom is much the lighter. Reactants and products are each at their lowest found, and apart, from runs that aren't among those timed here. For a metal complex that any cycle doses, a whole silane, H2, O2, O3 and N2O, that is only among the forms in which it lands from the gas. Atoms count as bonded within 1.22 times the sum of their covalent radii plus 0.1 Å, and hollows of different stacking aren't told apart.", "search": "The learned potential PET-MAD began 64 scans, and refined the lowest. Another learned potential climbed from 32 copies of the lowest tops. DFT tried 2 of the lowest paths, and a lower one may exist. Moves between sites and conformers are taken to be faster than the step. One calculator jumped between all these structures, which is the likely cause of any warning on its trajectory's energy.", "known_errors": ["Against 15 barriers of small molecules on Ru, Rh, Ir and NiAl, derived from measurements (three are those of functionals that match molecular beams, one of them RPBE), the mean absolute error was 0.41 eV (46% of the mean size) in rev-vdW-DF2, 0.50 (55%) in r²SCAN+rVV10, 0.35 (39%) in optB88-vdW and 0.16 (18%) in RPBE. On average rev-vdW-DF2 put the 7 from the gas 0.56 eV (77%) too low, the 5 splittings on the surface 0.29 eV (31%) too low and the 3 recombinations 0.28 eV (22%) too high. In rev-vdW-DF2, 29 differences between them of over 0.2 eV (0.87 on average) were 58% off, and 86% had the right sign. So rev-vdW-DF2 missed our pass mark (0.2 eV and 25%, with differences under 50% off and 85% right in sign). RPBE met it. Trends between faces are barely tested. No measured case had a halogen, a precursor or a large ligand, or was on Mo or a silicide.", "In all 26 whole reactions that were checked against tabulated enthalpies (of metal halides, carbonyls and RuO₄), all four methods put the way from the gaseous precursor to the film too far uphill, by a mean 1.6 to 1.9 eV a molecule (47% to 57% of the mean size). Their spread doesn't show this error, and how it's shared among the steps is unknown.", "A random 162 steps were searched again on PET-MAD alone, about three times as hard and from another seed. In rev-vdW-DF2 its top was over 0.1 eV lower (about 14% of a typical barrier) in 24, and that much higher in 11. Only 10 of the lower ones were converged saddles that lead to the products, and those were at most 0.5 eV lower.", "As a test of the program alone, VASP made r²SCAN+rVV10 single points on the same structures for 1099 steps of smaller fragments without spin. Its barriers differed from our DFT code's by a mean 0.004 eV (0.6% of their mean size), and by at most 0.03."], "outcome": "On the lowest proposed path DFT couldn't converge this step's saddle, so the barrier is only an estimate, which may be too high or too low. The top is no stationary point: DFT relaxed it with its reacting coordinates held where PET-MAD's path was highest, and with springs on any other bond within the adsorbate that was about to part. ", "reaction_energy_eV": {"rev-vdW-DF2": 0.29, "r²SCAN+rVV10": 0.41, "optB88-vdW": 0.24, "RPBE": -0.24, "range": "0.65 eV, 220% of their mean size (0.17 eV without RPBE)", "signs": "differ, but only by RPBE's"}, "in_rev-vdW-DF2": {"apart": {"Rh(acac)(cod)*": "Rh to 4 Rh; C to 1 Rh (×3); O to 1 Rh (×2); C to 2 Rh; H to 1 Rh", "O*": "O to 4 Rh", "Rh(cod)*": "Rh to 4 Rh", "CH3C(O)2CHC(CH3)O*": "C to 1 Rh (×2); O to 2 Rh (×2); O to 1 Rh"}, "at_the_top": {"bonds_to_the_slab_Å": {"Rh1–Rh(s)": [2.54, 2.65, 2.65, 2.76], "O7–Rh(s)": [1.97], "C8–Rh(s)": [2.13], "C10–Rh(s)": [2.32], "O15–Rh(s)": [2.14], "O36–Rh(s)": [2.06, 2.12]}, "own_bonds_Å": {"C2–C6": 1.53, "C6–O7": 1.38, "C6–C8": 1.53, "C8–C10": 1.45, "C10–C11": 1.51, "C10–O15": 1.31, "Rh1–C16": 2.21, "Rh1–C18": 2.21, "C16–C18": 1.4, "C18–C20": 1.51, "C20–C23": 1.54, "Rh1–C26": 2.2, "C23–C26": 1.52, "Rh1–C28": 2.17, "C26–C28": 1.41, "C28–C30": 1.51, "C16–C33": 1.51, "C30–C33": 1.55, "C6–O36": 1.47}, "bader_charge_e": -0.92, "bader_charges_e": {"Rh1": 0.27, "C2": 0.03, "C6": 0.97, "O7": -0.97, "C8": -0.12, "C10": 0.67, "C11": -0.01, "O15": -1.06, "C16": -0.09, "C18": -0.08, "C20": 0.05, "C23": 0.05, "C26": -0.08, "C28": -0.09, "C30": 0.05, "C33": 0.05, "O36": -0.9}, "work_function_eV": {"clean": 5.37, "with_it": 4.44}, "d_band_centre_of_the_bonded_atoms_when_clean_eV": -1.69, "largest_move_of_a_slab_atom_Å": 0.18, "wavenumbers_cm-1": "44 51 58 80 92 102 108 111 123 132 166 174 177 184 191 221 227 242 247 263 294 309 311 336 338 377 386 439 453 478 487 519 527 542 584 628 656 664 692 748 752 794 801 810 828 850 868 874 904 922 924 945 959 965 972 980 992 1022 1051 1071 1071 1121 1142 1158 1168 1172 1205 1209 1225 1281 1287 1311 1319 1323 1327 1331 1354 1363 1364 1386 1403 1406 1411 1420 1424 1433 1459 1466 1482 2875 2890 2895 2918 2936 2946 2948 2949 2950 2954 2968 2970 2986 2992 2993 3003 3026 3030 3033", "structure_Å": "Rh1 0.00 0.00 1.87; C2 0.07 5.76 3.83; H3 1.06 6.22 3.94; H4 0.02 4.85 4.44; H5 -0.70 6.47 4.16; C6 -0.14 5.39 2.36; O7 0.86 4.53 1.98; C8 -1.56 4.88 2.10; H9 -2.29 5.64 2.39; C10 -2.10 3.54 2.22; C11 -3.50 3.41 2.77; H12 -3.97 2.47 2.43; H13 -3.43 3.37 3.88; H14 -4.16 4.26 2.52; O15 -1.42 2.43 2.12; C16 0.90 1.07 3.58; H17 0.93 2.10 3.21; C18 1.85 0.18 3.06; H19 2.61 0.61 2.39; C20 2.19 -1.18 3.60; H21 2.73 -1.73 2.80; H22 2.91 -1.08 4.44; C23 0.97 -2.01 4.04; H24 0.71 -1.81 5.09; H25 1.22 -3.08 3.98; C26 -0.25 -1.76 3.17; H27 -0.53 -2.58 2.49; C28 -1.26 -0.81 3.44; H29 -2.24 -0.99 2.98; C30 -1.27 0.17 4.58; H31 -1.99 0.96 4.33; H32 -1.64 -0.32 5.50; C33 0.11 0.83 4.85; H34 -0.06 1.80 5.35; H35 0.70 0.22 5.55; O36 -0.10 6.66 1.61; Rh(s) -1.51 1.56 0.17; Rh(s) -1.51 -1.18 0.04; Rh(s) 1.19 1.50 0.03; Rh(s) 1.22 -1.23 0.00; Rh(s) 1.18 4.19 0.06; Rh(s) -1.65 4.27 0.06; Rh(s) -1.53 6.94 0.07; Rh(s) 1.24 6.93 0.07"}}, "notes": ["Whatever has over nine atoms other than H is in a wider cell than the rest. Each energy is taken against its own cell's clean slab."], "run_times": ["a search for a fragment's poses with the learned potential PET-MAD (160 atoms): 2,847 s on 16 vCPUs (AMD EPYC).", "a search for a step's saddles with the learned potential PET-MAD (161 atoms): 9,693 s on 16 vCPUs (AMD EPYC).", "rev-vdW-DF2 search for a saddle and its ends in our DFT code, with the learned potential PET-MAD choosing the steps (161 atoms): 2,069 s on 16 vCPUs (Intel Xeon).", "rev-vdW-DF2 relaxation of a slab in our DFT code (125 atoms): 209 s on 16 vCPUs (Intel Xeon).", "a run of our DFT code that needed more memory, 2 runs (125 to 161 atoms): 578 to 1,071 s each on 16 vCPUs (Intel Xeon).", "rev-vdW-DF2 single point on a slab in our DFT code, with a search for lower electronic states, 2 runs (125 to 161 atoms): 462 to 957 s each on 32 vCPUs (AMD EPYC, Intel Xeon).", "r²SCAN+rVV10 single point on a slab in our DFT code, with a search for lower electronic states, 2 runs (125 to 161 atoms): 551 to 1,006 s each on 16 vCPUs (Intel Xeon).", "optB88-vdW single point on a slab in our DFT code, with a search for lower electronic states, 2 runs (125 to 161 atoms): 224 to 340 s each on 16 vCPUs (AMD EPYC, Intel Xeon).", "RPBE single point on a slab in our DFT code, with a search for lower electronic states, 2 runs (125 to 161 atoms): 101 to 187 s each on 16 vCPUs (AMD EPYC).", "rev-vdW-DF2 single point on a slab in our DFT code, with a search for lower electronic states (125 atoms): 273 s on 16 vCPUs (Intel Xeon).", "searches for saddles and their ends with a learned potential, and not DFT (161 atoms): 19 s on one shared H100.", "rev-vdW-DF2 force constants of an adsorbate by finite differences in our DFT code, 6 runs (161 atoms): 1,602 to 3,513 s each on 16 vCPUs (AMD EPYC, Intel Xeon)."]}